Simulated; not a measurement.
{"formula": "PbBAsO5", "space_group": "P3_1", "property": "phonon spectrum", "method": {"name": "harmonic phonons by finite displacements in r²SCAN", "program": "The DFT code for the forces and phonopy 4.13 for the interpolation, with our own scripts for the force constants and sums", "known_error": "In our tests of r²SCAN on insulators without moments, the highest optical frequency at Γ, without any longitudinal shift, was typically 1.3% from the measured one (91 crystals) and the entropy at 298 K 1.2% (62), with nine in ten within about 6 and 4%, but one soft polar mode was 30% too low."}, "notes": ["The force constants are from frozen waves at 4 distinct wavevectors, on a superlattice that is at least 13 Å across.", "The LO–TO splitting is from Born charges and ε∞ found by perturbation theory with r²SCAN.", "The optical frequencies at Γ are without the shift of the longitudinal modes.", "The sums over the modes are given whether or not the crystal survives to each temperature, and leave out anharmonicity and thermal expansion.", "An instability between the calculated wavevectors could be missed, as could a weak one to a uniform strain.", "The Debye temperature is that of a Debye spectrum with the same mean frequency, and can lie far from the usual one, which rests on the sound waves.", "The dispersion's lines are in the reciprocal axes of the conventional cell, and run from Γ up to the wave that doubles the primitive cell. A point with * is interpolated, which is least sure for the lowest branches, and can make a real mode imaginary. At ζ = 0 the longitudinal modes have their shift for that direction.", "The vibrations are calculated without spin–orbit coupling, which can shift them with such heavy atoms.", "The remaining notes are on the crystal's structure and ground state.", "The gap in r²SCAN is typically 20 to 30% too narrow, by our tests.", "With spin–orbit coupling a gap in r²SCAN is usually too narrow, so it needn't be nearer the real one than the gap without."], "values": {"has_imaginary_modes": false, "highest_frequency_cm-1": 1135, "optical_frequencies_at_gamma_cm-1": [53, 55, 55, 62, 62, 64, 71, 72, 72, 89, 89, 96, 106, 126, 131, 131, 168, 168, 197, 198, 198, 234, 239, 239, 283, 292, 295, 295, 311, 315, 315, 346, 354, 354, 368, 387, 387, 416, 416, 483, 483, 500, 549, 611, 611, 636, 700, 700, 730, 746, 746, 775, 797, 797, 838, 838, 849, 869, 884, 890, 890, 909, 909, 965, 973, 973, 988, 1125, 1125], "highest_longitudinal_frequency_at_gamma_cm-1": 1128, "frequencies_at_zone_boundary_cm-1": {"A": [40, 44, 44, 48, 59, 59, 60, 71, 77, 77, 93, 93, 96, 107, 107, 114, 129, 129, 174, 184, 184, 204, 222, 222, 232, 232, 263, 271, 271, 293, 302, 307, 307, 324, 343, 343, 362, 367, 367, 405, 405, 441, 475, 475, 513, 599, 599, 611, 621, 621, 738, 746, 747, 747, 785, 785, 811, 833, 848, 848, 874, 874, 890, 908, 908, 919, 939, 939, 1049, 1062, 1121, 1121], "M": [41, 45, 47, 49, 50, 56, 59, 67, 69, 76, 84, 87, 96, 104, 112, 117, 125, 143, 148, 171, 179, 186, 193, 202, 226, 232, 244, 268, 292, 298, 304, 312, 319, 331, 342, 356, 360, 383, 388, 397, 413, 413, 476, 483, 498, 548, 609, 615, 634, 700, 703, 731, 746, 753, 776, 810, 815, 832, 838, 852, 875, 880, 897, 904, 909, 919, 969, 980, 992, 1017, 1121, 1127], "L": [44, 46, 48, 53, 56, 60, 70, 73, 79, 84, 84, 98, 105, 110, 118, 124, 135, 146, 171, 180, 187, 194, 218, 228, 236, 248, 264, 268, 274, 287, 302, 305, 313, 316, 338, 348, 358, 364, 368, 409, 414, 428, 472, 475, 511, 594, 596, 607, 618, 622, 736, 737, 741, 762, 788, 794, 822, 832, 839, 849, 870, 875, 884, 900, 910, 924, 950, 954, 1048, 1072, 1101, 1110]}, "dispersion_cm-1": {"(ζ, 0, 0)": {"ζ = 0": [0, 0, 0, 53, 55, 55, 62, 62, 64, 71, 72, 77, 89, 96, 106, 126, 130, 131, 137, 168, 169, 197, 198, 198, 234, 239, 240, 283, 292, 295, 304, 311, 315, 319, 346, 354, 368, 375, 387, 391, 416, 417, 483, 484, 500, 549, 611, 616, 636, 700, 701, 730, 746, 763, 775, 797, 828, 838, 849, 856, 869, 884, 890, 896, 909, 921, 965, 973, 988, 1023, 1125, 1128], "ζ = 1/4*": [29, 31, 47, 51, 53, 57, 59, 64, 67, 73, 77, 85, 94, 101, 111, 120, 129, 138, 143, 172, 176, 192, 195, 199, 230, 232, 237, 274, 294, 296, 303, 312, 319, 322, 347, 356, 359, 382, 387, 394, 414, 416, 480, 483, 499, 548, 610, 616, 635, 699, 702, 731, 746, 758, 775, 803, 824, 835, 844, 852, 873, 880, 896, 899, 909, 920, 968, 977, 990, 1020, 1123, 1128], "ζ = 1/2": [41, 45, 47, 49, 50, 56, 59, 67, 69, 76, 84, 87, 96, 104, 112, 117, 125, 143, 148, 171, 179, 186, 193, 202, 226, 232, 244, 268, 292, 298, 304, 312, 319, 331, 342, 356, 360, 383, 388, 397, 413, 413, 476, 483, 498, 548, 609, 615, 634, 700, 703, 731, 746, 753, 776, 810, 815, 832, 838, 852, 875, 880, 897, 904, 909, 919, 969, 980, 992, 1017, 1121, 1127]}, "(ζ, ζ, 0)": {"ζ = 0": [0, 0, 0, 53, 55, 55, 62, 62, 64, 71, 72, 77, 89, 96, 106, 126, 130, 131, 137, 168, 169, 197, 198, 198, 234, 239, 240, 283, 292, 295, 304, 311, 315, 319, 346, 354, 368, 375, 387, 391, 416, 417, 483, 484, 500, 549, 611, 616, 636, 700, 701, 730, 746, 763, 775, 797, 828, 838, 849, 856, 869, 884, 890, 896, 909, 921, 965, 973, 988, 1023, 1125, 1128], "ζ = 1/3*": [37, 43, 46, 48, 50, 51, 61, 66, 67, 72, 81, 86, 100, 103, 104, 119, 128, 137, 145, 169, 176, 189, 193, 206, 232, 234, 251, 267, 289, 302, 306, 309, 324, 329, 346, 347, 358, 382, 388, 403, 411, 412, 476, 482, 497, 548, 608, 615, 634, 699, 704, 731, 750, 750, 776, 808, 811, 837, 839, 850, 876, 886, 893, 896, 913, 920, 970, 992, 999, 1000, 1123, 1124], "ζ = 1/2": [41, 45, 47, 49, 50, 56, 59, 67, 69, 76, 84, 87, 96, 104, 112, 117, 125, 143, 148, 171, 179, 186, 193, 202, 226, 232, 244, 268, 292, 298, 304, 312, 319, 331, 342, 356, 360, 383, 388, 397, 413, 413, 476, 483, 498, 548, 609, 615, 634, 700, 703, 731, 746, 753, 776, 810, 815, 832, 838, 852, 875, 880, 897, 904, 909, 919, 969, 980, 992, 1017, 1121, 1127]}, "(0, 0, ζ)": {"ζ = 0": [0, 0, 0, 53, 55, 55, 62, 62, 65, 71, 72, 72, 89, 89, 106, 125, 131, 131, 153, 168, 168, 197, 198, 198, 234, 239, 239, 290, 292, 295, 295, 312, 315, 315, 354, 354, 359, 387, 387, 393, 416, 416, 483, 483, 504, 554, 611, 611, 637, 700, 700, 746, 746, 750, 776, 797, 797, 838, 838, 850, 872, 890, 890, 903, 909, 909, 969, 973, 973, 1065, 1125, 1125], "ζ = 1/4*": [27, 28, 49, 50, 59, 59, 59, 64, 69, 70, 79, 82, 91, 94, 111, 121, 134, 141, 169, 174, 178, 198, 204, 205, 230, 235, 254, 266, 290, 292, 299, 307, 315, 320, 337, 356, 357, 370, 388, 398, 430, 431, 450, 498, 506, 565, 611, 613, 631, 650, 730, 745, 746, 749, 779, 791, 805, 835, 842, 850, 872, 884, 890, 904, 906, 917, 950, 952, 1010, 1088, 1097, 1135], "ζ = 1/2": [40, 44, 44, 48, 59, 59, 60, 71, 77, 77, 93, 93, 96, 107, 107, 114, 129, 129, 174, 184, 184, 204, 222, 222, 232, 232, 263, 271, 271, 293, 302, 307, 307, 324, 343, 343, 362, 367, 367, 405, 405, 441, 475, 475, 513, 599, 599, 611, 621, 621, 738, 746, 747, 747, 785, 785, 811, 833, 848, 848, 874, 874, 890, 908, 908, 919, 939, 939, 1049, 1062, 1121, 1121]}}, "density_of_states": {"bin_width_cm-1": 100, "percent_of_modes": [18, 13, 11, 13, 7, 2, 6, 8, 11, 7, 3, 2]}, "mean_frequency_cm-1": 451, "mean_frequency_by_element_cm-1": {"Pb": 68, "B": 802, "As": 328, "O": 482}, "debye_temperature_of_the_mean_frequency_K": 865, "widest_gap_cm-1": 35, "branch_groups": [{"branches": 42, "range_cm-1": [0, 441], "kinetic_energy_percent": {"O": 59, "Pb": 21, "As": 17}}, {"branches": 3, "range_cm-1": [448, 513], "kinetic_energy_percent": {"O": 83}}, {"branches": 9, "range_cm-1": [548, 763], "kinetic_energy_percent": {"O": 77, "B": 17}}, {"branches": 6, "range_cm-1": [775, 856], "kinetic_energy_percent": {"O": 62, "B": 33}}, {"branches": 6, "range_cm-1": [868, 933], "kinetic_energy_percent": {"O": 75, "B": 13, "As": 13}}, {"branches": 6, "range_cm-1": [939, 1135], "kinetic_energy_percent": {"B": 57, "O": 42}}], "zero_point_energy_meV_per_atom": 83.8, "vibrational_free_energy_meV_per_atom": {"50 K": 83, "100 K": 81, "200 K": 69, "298 K": 52, "600 K": -35, "1000 K": -203}, "vibrational_entropy_J_per_K_mol_atoms": {"50 K": 2.8, "100 K": 7.1, "200 K": 14.5, "298 K": 20.5, "600 K": 34.1, "1000 K": 45.8}, "isochoric_heat_capacity_J_per_K_mol_atoms": {"50 K": 4.4, "100 K": 8.2, "200 K": 13.3, "298 K": 16.8, "600 K": 21.9, "1000 K": 23.7}, "isochoric_specific_heat_at_298_K_J_per_g_K": 0.36, "mean_on_site_force_constant_N_per_m": {"Pb": 77, "B": 454, "As": 781, "O": 301}, "rms_displacement_along_one_axis_at_298_K_Å": {"Pb": 0.106, "B": 0.082, "As": 0.08, "O": 0.116}, "rms_displacement_along_one_axis_at_0_K_Å": {"Pb": 0.037, "B": 0.052, "As": 0.036, "O": 0.063}, "rms_displacement_by_axis_at_298_K_Å": {"Pb": {"c": 0.099, "perpendicular to c": 0.109}, "B": {"c": 0.075, "perpendicular to c": 0.086}, "As": {"c": 0.07, "perpendicular to c": 0.084}, "O": {"c": 0.101, "perpendicular to c": 0.123}}}, "structure": {"cell": {"a": 7.157, "c": 6.932}, "sites": [["Pb", "3a", 0.0029, 0.3994, 0], ["B", "3a", 0.1064, 0.0932, 0.3545], ["As", "3a", 0.0042, 0.4066, 0.4994], ["O", "3a", 0.0533, 0.0079, 0.548], ["O", "3a", 0.1321, 0.3174, 0.3435], ["O", "3a", 0.1634, 0.5879, 0.6609], ["O", "3a", 0.337, 0.1538, 0.3082], ["O", "3a", 0.5326, 0.3954, 0.6831]], "relaxed_in": "r²SCAN", "starting_structure": "a calculated one from the Materials Project"}, "ground_state": {"method": "r²SCAN", "program": "dft", "energy_above_hull_meV_per_atom": 3, "magnetic_order": "none"}, "notes_on_the_results": {"notes": ["The zone's boundary is listed only where a wave doubles the cell. The softest mode there has 86% of its kinetic energy on Pb, and moves the atoms mostly perpendicular to c. Pb moves furthest."]}, "run_times": {"this_property": ["r²SCAN single point (24 atoms, 48 k-points): 20 s on 4 vCPUs (AMD EPYC).", "r²SCAN single point, 216 runs: from 7 s (24 atoms, 48 k-points) to 28 s (48 atoms, 24 k-points) on 16 vCPUs (AMD EPYC), summing to 61 min.", "r²SCAN DFPT permittivity and Born charges with their ground state (24 atoms, 4×4×4 k-mesh, further k-points of its own for the field's response): 17 s on 16 vCPUs (AMD EPYC).", "phonopy, phonon spectrum and thermal properties from given force constants (24 atoms): 34 s on 4 vCPUs (Intel Xeon).", "phonopy, phonon density of states from given force constants (24 atoms): 13 s on 4 vCPUs (Intel Xeon).", "phonopy, phonon dispersion from given force constants (24 atoms): 2 s on 4 vCPUs (Intel Xeon).", "Together these used 16 vCPU-hours."]}}